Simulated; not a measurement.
{"formula": "(C2H10N2)Br2", "space_group": "C2/m", "property": "relaxed structure and formation energy", "method": {"name": "r²SCAN+rVV10", "program": "dft", "known_error": "On molecular and organic crystals with hydrogen in our tests, none with a Hubbard U, it put 14 formation energies 0.1 eV per atom below their measured enthalpies, and made volumes 5% too small, on average. Its competing phases and elements may have used any of our builds. Put on one zero, their energies agreed within 0.13 meV per atom in nine of ten, but about one magnetic run in fifty ended in another state."}, "notes": ["The hull is built from a list of measured and predicted phases of these elements, in the same method. Most of those were relaxed by a learned potential and then loosely by DFT, which in a few left the potential's cell as it was.", "The formation energy leaves out zero-point energy, which matters with so much hydrogen, and in our tests those of compounds rich in N–H bonds lay 0.06 to 0.19 eV per atom below their measured enthalpies.", "The cohesive energy is relative to free atoms, and not to free molecules.", "An organic compound can lie far above the hull and still keep, since its bonds change only over high barriers.", "A label such as H1 counts that element's sites, in the structure's order.", "The formation energy is relative to graphite, H₂ molecules, N₂ molecules and solid Br₂.", "Our list of phases has no other structure of this formula, so none was compared.", "In a crystal of molecules, the gap in r²SCAN+rVV10 was typically 35 to 45% narrower than by G₀W₀ in our tests."], "values": {"formation_energy_eV_per_atom": -0.411, "energy_above_hull_meV_per_atom": 79, "cohesive_energy_eV_per_atom": 3.62, "band_gap_eV": 5.1, "gap_is_direct": false, "least_direct_gap_eV": 5.17, "density_g_per_cm3": 2.2, "volume_Å3_per_atom": 10.47, "magnetic_order": "none", "dimensions_of_bonding": 0, "is_polar": false, "nearest_neighbours_Å": {"H–N": 1.02, "C–H": 1.09, "H–Br": 2.31}, "neighbours": {"C": "2 H at 1.09 Å (109° apart), 1 N at 1.48 Å and 1 C at 1.52 Å (N–C–C 110°)", "H1": "1 N at 1.02 Å, facing 1 Br at 2.77 Å (N–H···Br 114°)", "H2": "1 C at 1.09 Å", "H3": "1 N at 1.04 Å, facing 1 Br at 2.31 Å (N–H···Br 163°)", "N": "3 H (1 at 1.02 and 2 at 1.04 Å) and 1 C at 1.48 Å", "Br": "2 H at 2.31 Å (84° apart)"}, "lowest_mixture_of_other_formulas": [{"formula": "NH4Br", "space_group": "P-43m", "share_of_atoms": 0.75, "formation_energy_eV_per_atom": -0.6, "structure_is_from": "the Materials Project"}, {"formula": "CH4", "space_group": "I-43m", "share_of_atoms": 0.156, "formation_energy_eV_per_atom": -0.258, "structure_is_from": "the Materials Project"}, {"formula": "C", "share_of_atoms": 0.094}], "energy_above_that_mixture_meV_per_atom": 79}, "measured": ["Measured at 100 K: a = 15.144 Å, b = 4.760 Å, c = 4.815 Å and β = 101.32° (Arderne and Kruger, Acta Crystallographica E, 2010; COD 2227485). The relaxed volume is 1.5% smaller. In the measured cell, the relaxed fractional coordinates put every atom but H within 0.01 Å of its measured place, and every H within 0.21 Å. A measured place of H is often rough, above all where it was found with X-rays, which hardly see H and put it too near the atom that it is bonded to.", "Measured: volume 10.63 Å³/atom (100 K, diffraction)."], "structure": {"cell": {"a": 15.102, "b": 4.742, "c": 4.768, "beta": 101.08}, "sites": [["C", "4i", 0.0283, 0, 0.1498], ["H", "4i", 0.1654, 0, 0.3338], ["H", "8j", 0.0154, 0.1875, 0.2683], ["H", "8j", 0.1421, 0.1753, 0.0248], ["N", "4i", 0.1254, 0, 0.1342], ["Br", "4i", 0.3485, 0, 0.328]], "relaxed_in": "r²SCAN+rVV10", "before_relaxation": {"source": "a measured one from the Crystallography Open Database", "space_group": "C2/m", "cell": {"a": 15.144, "b": 4.76, "c": 4.815, "beta": 101.32}, "sites": [["C", "4i", 0.0283, 0, 0.1484], ["H", "4i", 0.156, 0, 0.297], ["H", "8j", 0.0185, 0.166, 0.254], ["H", "8j", 0.1411, 0.147, 0.043], ["N", "4i", 0.1258, 0, 0.1342], ["Br", "4i", 0.3489, 0, 0.3284]]}}, "notes_on_the_results": {"notes": ["DFT reaches this structure both by itself and after a learned potential has taken the relaxation's first steps. No distortion of lower symmetry was looked for, except any that an order of spins or orbitals brings, so the crystal may be unstable against one.", "The strongest bonds, judged by their lengths, form separate C₂H₁₀N₂ groups and single Br atoms, and the shortest contact between those is H–Br at 2.31 Å. Between atoms other than H it is N–Br at 3.31 Å.", "No moments survive from a start with parallel spins.", "The band gap is indirect, from a point near k = (0, 0.18, 0) to a point near k = (0.5, 0, 0). The least direct gap lies at a point near k = (0.67, 0, 0). Here k is in the reciprocal axes of the conventional cell."]}, "run_times": {"relaxation_and_ground_state": ["r²SCAN+rVV10 single point, 2 runs (16 atoms, 60 k-points, spin-polarised): 8 to 10 s each on 4 vCPUs (AMD EPYC).", "r²SCAN+rVV10 relaxation, 4 runs (16 atoms): from 6 s (32 k-points, 6 steps) to 11 s (60 k-points, 11 steps) on 16 vCPUs, summing to 32 s.", "r²SCAN+rVV10 single point with band energies, 2 runs (16 atoms, 60 k-points): 6 s (bands at 116 k-points) and 7 s (bands at 35 k-points) on 16 vCPUs (AMD EPYC).", "r²SCAN+rVV10 single point with band energies (16 atoms, 60 k-points, bands at 10 k-points): 8 s on 4 vCPUs (AMD EPYC).", "Together these used 14 vCPU-minutes."]}}